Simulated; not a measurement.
{"material": "amorphous Ta₅₁Ga₄₉ oxide", "family": "optical oxide films and glasses", "design": {"base": "Ta", "second": "Ga", "second_percent": 49, "third": null, "third_percent": 0, "fourth": null, "fourth_percent": 0}, "nominal_atomic_percent": {"Ga": 16.28, "O": 66.78, "Ta": 16.94}, "method": "One cell of this glass, which learned potentials quenched from the melt and DFT then relaxed. One cell's values scatter about the glass's. Springs kept the hot anions from pairing. So fast a quench leaves more disorder than a real glass has, and the composition may really crystallise or unmix. VASP then calculated the cells in r²SCAN+rVV10 at one k-point, without spin. A cell counts as relaxed if no force is over 0.15 eV/Å. A learned potential proposes how the ions follow a strain or a field, and directions in which it slides are pinned. That can leave one cell's modulus a fifth too high. The moduli are Voigt's averages, an upper bound. Neighbours are counted within 1.32 times the cation's usual distance to its three nearest anions, and their means are over the cations. The mean bond length averages each kind of bond's median. The formation energy is from the elements' crystals and molecules, whose runs had their own cutoff and k-meshes, with no correction. The electrons' responses are plain r²SCAN's. The spectrum is of independent electrons on a finer mesh, with the empty bands raised by HSE06's shift. Tauc's line is fitted where α is 30,000 to 200,000 per cm, and no gap is given where it ends well below the cells' lowest transitions. The index is at 633 nm, from ε∞ in a finite field, with that spectrum's dispersion.", "check_against_measurements": {"summary": "Against measurements on dense films and bulk glasses of oxides and oxynitrides, this method's mean error, and its root-mean-square error in a change, were: density 1% low and 5% (45 cases); Young's modulus 18% low and 21% (29 cases); index 1% high and 3% (34 cases); dielectric constant κ 3% low and 37% (76 cases); Tauc gap 13% low and 23% (31 cases, and 1 with no value). Over amorphous materials of all sorts, they were 1% high and 2% for 50 bond lengths, and 1% high and 13% for 53 coordination numbers. No formation energy or thermal conductivity was compared.", "properties": {"density": {"bar": "met", "least_change_taken_as_resolved": "12%"}, "Young's modulus": {"bar": "missed, with an error in a change of 21% (23% among films), against a bar of 11% and 64% for predicting no change", "least_change_taken_as_resolved": "26%"}, "refractive index": {"bar": "missed, with an error in a change of 4.1% among films, against a bar of 3.5% and 19% for predicting no change", "least_change_taken_as_resolved": "7%"}, "dielectric constant κ": {"bar": "missed, with an error in a change of 37% (45% among films), against a bar of 15% and 90% for predicting no change", "least_change_taken_as_resolved": "57%"}, "Tauc gap": {"bar": "missed, with an error in a change of 23%, against a bar of 9% and 39% for predicting no change", "least_change_taken_as_resolved": "26%"}, "mean bond length": {"bar": "missed, with an error in a change of 2.7% among films, against a bar of 2% and 22% for predicting no change", "least_change_taken_as_resolved": "4%"}, "mean coordination number": {"bar": "missed, with an error in a change of 13% (15% among films), against a bar of 10% and 69% for predicting no change", "least_change_taken_as_resolved": "17%"}}}, "atoms_in_the_cell": {"Ga": 17, "O": 68, "Ta": 17}, "density_g_per_cm3": 6.567, "youngs_modulus_gpa": 94.805, "mean_coordination": 5.029, "mean_bond_length_angstrom": 1.93, "formation_energy_ev_per_atom": -2.575, "static_dielectric_constant": 14.375, "refractive_index": 1.98, "tauc_gap_ev": 4.901, "bulk_modulus_gpa": 83.899, "shear_modulus_gpa": 36.139, "electronic_dielectric_constant": 3.789, "hse06_gap_between_levels_at_gamma_ev": 4.817, "failures": [], "structure_from_the_learned_potential": {"cubic_cell_side_angstrom": 11.109, "positions_angstrom": {"Ga": [[1.406, 4.716, 9.19], [2.296, 10.354, 5.17], [3.996, 6.37, 3.146], [4.01, 3.441, 4.389], [9.729, 9.153, 2.194], [0.717, 9.01, 7.711], [8.989, 7.155, 7.653], [1.534, 6.076, 1.144], [4.755, 3.709, 9.255], [4.225, 9.42, 6.925], [10.504, 0.466, 3.846], [0.085, 1.485, 1.178], [2.757, 4.498, 6.675], [1.014, 10.935, 9.704], [6.771, 5.208, 4.523], [10.671, 4.758, 6.429], [5.489, 10.158, 0.197]], "O": [[0.218, 10.87, 7.893], [5.256, 2.074, 8.493], [1.682, 1.985, 7.127], [8.035, 6.265, 3.774], [0.428, 8.079, 6.123], [4.613, 0.701, 0.596], [4.11, 9.408, 5.033], [3.949, 5.862, 6.768], [2.383, 9.565, 6.925], [1.658, 2.376, 0.708], [6.571, 5.798, 6.205], [10.834, 0.921, 10.455], [4.285, 8.854, 0.012], [9.314, 10.046, 3.784], [1.487, 9.284, 3.826], [2.283, 3.971, 4.858], [10.508, 7.674, 3.208], [3.49, 6.051, 1.313], [0.767, 0.359, 5.107], [9.493, 0.479, 5.767], [1.424, 6.212, 10.323], [4.127, 3.232, 10.889], [1.117, 5.085, 7.388], [10.361, 9.083, 0.403], [9.106, 1.577, 3.27], [6.06, 4.904, 8.993], [8.387, 7.957, 1.699], [6.869, 9.179, 4.619], [6.388, 10.363, 9.78], [4.949, 5.01, 3.919], [9.24, 5.469, 7.122], [8.115, 5.055, 1.152], [8.857, 8.628, 6.51], [0.131, 10.85, 2.156], [2.067, 10.918, 0.349], [1.175, 9.061, 9.589], [10.459, 7.872, 8.562], [9.614, 2.501, 0.801], [3.026, 3.879, 8.548], [5.825, 0.41, 3.974], [8.383, 3.969, 9.861], [3.587, 10.303, 2.606], [4.227, 3.097, 6.243], [10.85, 3.101, 5.556], [2.64, 1.004, 9.254], [1.758, 8.086, 1.268], [0.152, 5.614, 4.826], [4.178, 2.397, 2.928], [0.048, 3.706, 9.833], [9.917, 4.36, 2.958], [6.175, 10.303, 1.868], [7.246, 10.946, 6.925], [5.416, 8.225, 7.438], [10.8, 6.438, 1.04], [6.25, 6.552, 0.116], [3.373, 0.735, 5.569], [6.871, 2.2, 1.644], [0.466, 2.117, 3.035], [2.514, 6.81, 4.057], [7.985, 1.427, 9.319], [4.164, 6.561, 9.365], [7.354, 3.601, 3.899], [1.462, 4.74, 2.381], [4.661, 11.037, 7.678], [9.267, 6.647, 10.294], [10.041, 2.237, 7.996], [5.084, 7.798, 2.82], [7.408, 6.872, 8.627]], "Ta": [[8.293, 10.041, 5.56], [9.063, 6.32, 2.234], [6.565, 0.582, 8.511], [10.961, 7.67, 10.488], [5.531, 6.374, 7.617], [7.697, 5.672, 10.201], [8.455, 3.059, 2.476], [5.491, 1.202, 2.352], [4.48, 7.024, 11.069], [1.927, 9.806, 1.908], [11.027, 1.333, 6.695], [3.538, 1.522, 7.207], [0.58, 3.852, 3.731], [0.799, 7.418, 4.469], [9.674, 2.556, 9.873], [3.095, 1.676, 10.962], [5.343, 9.502, 3.575]]}}, "structure_relaxed_by_dft": {"cubic_cell_side_angstrom": 11.06, "positions_angstrom": {"Ga": [[1.403, 4.676, 9.15], [2.323, 10.335, 5.12], [3.964, 6.305, 3.129], [4.003, 3.393, 4.378], [9.642, 9.108, 2.158], [0.719, 8.98, 7.674], [8.928, 7.153, 7.631], [1.522, 6.022, 1.13], [4.751, 3.728, 9.255], [4.204, 9.391, 6.898], [10.446, 0.477, 3.817], [0.084, 1.489, 1.175], [2.753, 4.508, 6.634], [1.036, 10.894, 9.665], [6.759, 5.183, 4.537], [10.588, 4.725, 6.417], [5.485, 10.084, 0.158]], "O": [[0.209, 10.838, 7.872], [5.244, 2.082, 8.494], [1.682, 1.99, 7.078], [8.045, 6.229, 3.803], [0.406, 8.053, 6.096], [4.641, 0.698, 0.543], [4.113, 9.344, 5.004], [3.907, 5.908, 6.758], [2.367, 9.557, 6.889], [1.673, 2.368, 0.737], [6.542, 5.841, 6.196], [10.782, 0.907, 10.412], [4.213, 8.839, 11.039], [9.236, 10.017, 3.73], [1.518, 9.228, 3.79], [2.271, 3.934, 4.841], [10.444, 7.662, 3.194], [3.461, 5.971, 1.309], [0.774, 0.354, 5.079], [9.451, 0.475, 5.727], [1.413, 6.182, 10.271], [4.136, 3.255, 10.893], [1.098, 5.065, 7.356], [10.269, 9.044, 0.382], [9.015, 1.554, 3.246], [6.074, 4.896, 8.942], [8.298, 7.896, 1.679], [6.844, 9.01, 4.583], [6.424, 10.285, 9.715], [4.935, 4.974, 3.919], [9.163, 5.445, 7.133], [8.033, 5.0, 1.176], [8.808, 8.628, 6.488], [0.169, 10.787, 2.128], [2.099, 10.877, 0.325], [1.203, 9.016, 9.549], [10.413, 7.862, 8.532], [9.545, 2.481, 0.805], [3.03, 3.849, 8.508], [5.878, 0.343, 3.956], [8.348, 3.951, 9.843], [3.61, 10.334, 2.604], [4.252, 3.125, 6.236], [10.781, 3.076, 5.518], [2.645, 1.028, 9.195], [1.728, 8.058, 1.219], [0.124, 5.584, 4.804], [4.148, 2.335, 2.92], [0.065, 3.675, 9.834], [9.857, 4.328, 2.936], [6.17, 10.216, 1.841], [7.164, 10.922, 6.834], [5.404, 8.243, 7.499], [10.741, 6.405, 1.057], [6.229, 6.548, 0.144], [3.404, 0.764, 5.539], [6.813, 2.179, 1.597], [0.442, 2.083, 3.033], [2.499, 6.765, 4.062], [7.981, 1.416, 9.24], [4.147, 6.48, 9.373], [7.283, 3.563, 3.895], [1.452, 4.692, 2.368], [4.633, 11.002, 7.677], [9.267, 6.582, 10.248], [10.009, 2.298, 7.936], [5.009, 7.753, 2.688], [7.363, 6.91, 8.63]], "Ta": [[8.215, 10.005, 5.5], [9.019, 6.273, 2.22], [6.53, 0.574, 8.46], [10.941, 7.648, 10.437], [5.496, 6.385, 7.618], [7.662, 5.661, 10.162], [8.376, 3.047, 2.446], [5.468, 1.148, 2.335], [4.455, 7.004, 0.009], [1.947, 9.775, 1.891], [10.975, 1.328, 6.659], [3.536, 1.553, 7.196], [0.56, 3.83, 3.729], [0.782, 7.389, 4.448], [9.624, 2.533, 9.823], [3.105, 1.69, 10.911], [5.347, 9.416, 3.538]]}}, "run_times": ["melt and quench on the learned potential PET-MAD-S 1.6 (with VASP's single points, to correct its pressure), 6 runs (102 to 103 atoms): 2,753 to 5,560 s each on 16 vCPUs (AMD EPYC).", "r²SCAN+rVV10 relaxation in VASP, 6 runs (102 to 103 atoms): 874 to 6,448 s each on 16 vCPUs (AMD EPYC).", "r²SCAN response to a field in VASP, 4 runs (102 to 103 atoms): 1,883 to 3,687 s each on 16 vCPUs (AMD EPYC, Intel Xeon).", "r²SCAN+rVV10 force constants in VASP, 4 runs (102 to 103 atoms): 1,232 to 1,575 s each on 16 vCPUs (AMD EPYC, Intel Xeon).", "r²SCAN+rVV10 elastic constants in VASP, 6 runs (102 to 103 atoms): 2,479 to 7,271 s each on 16 vCPUs (AMD EPYC, Intel Xeon).", "HSE06 levels in VASP, 4 runs (102 to 103 atoms): 252 to 592 s each on 16 vCPUs (AMD EPYC, Intel Xeon).", "r²SCAN optical spectrum in VASP, 4 runs (102 to 103 atoms): 1,300 to 2,788 s each on 16 vCPUs (AMD EPYC, Intel Xeon)."]}